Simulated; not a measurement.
{"formula": "Y3Au4Al4", "space_group": "Immm", "property": "relaxed structure and formation energy", "method": {"name": "r²SCAN", "program": "our DFT code", "known_error": "On alloys and other crystals with few anions or none in our tests, it missed measured formation enthalpies by 0.05 eV per atom and volumes by 1.5% on average. Its competing phases and elements may have used any of our builds. Put on one zero, their energies agreed within 0.13 meV per atom in nine of ten, but about one magnetic run in fifty ended in another state."}, "notes": ["A learned potential took the relaxation's first steps, and DFT finished it. No distortion of lower symmetry was looked for, except any that an order of spins or orbitals brings, so the crystal may be unstable against one.", "The values with spin–orbit coupling rest on a further run, with no atom moved. All the others leave it out. In our tests on six compounds, our DFT code and VASP differed by 0.01 eV per atom on average in the coupling's effect on the formation energy.", "The hull is built from a list of measured and predicted phases of these elements, in the same method. Most of those were relaxed by a learned potential and then loosely by DFT, which in a few left the potential's cell as it was.", "In our tests the cohesive energies of 22 transition metals missed by 0.4 eV per atom on average, and a compound carries its elements' errors in proportion.", "The states at the Fermi level are averaged over about 0.1 eV.", "A label such as Y1 counts that element's sites, in the structure's order.", "The formation energy is relative to hcp Y (ferromagnetic in r²SCAN, unlike the real metal; the moments lower that metal by about 40 meV per Y atom), fcc Au and fcc Al."], "structure": {"cell": {"a": 3.748, "b": 4.513, "c": 26.704}, "sites": [["Y", "2a", 0, 0, 0], ["Y", "4j", 0.5, 0, 0.3558], ["Au", "4i", 0, 0, 0.262], ["Au", "4j", 0.5, 0, 0.0954], ["Al", "4i", 0, 0, 0.4511], ["Al", "4j", 0.5, 0, 0.1912]], "relaxed_in": "r²SCAN", "before_relaxation": {"source": "a calculated one from the Alexandria database", "space_group": "Immm", "cell": {"a": 3.678, "b": 4.57, "c": 27.161}, "sites": [["Y", "2a", 0, 0, 0], ["Y", "4j", 0.5, 0, 0.3565], ["Au", "4i", 0, 0, 0.2638], ["Au", "4j", 0.5, 0, 0.0949], ["Al", "4i", 0, 0, 0.4515], ["Al", "4j", 0.5, 0, 0.1903]]}}, "values": {"formation_energy_eV_per_atom": -0.753, "energy_above_hull_meV_per_atom": 87, "cohesive_energy_eV_per_atom": 4.43, "band_gap_eV": 0.0, "states_at_fermi_level_per_eV_per_atom": 0.48, "unenhanced_sommerfeld_coefficient_mJ_per_K2_per_mol_of_atoms": 1.12, "density_g_per_cm3": 8.55, "volume_Å3_per_atom": 20.53, "magnetic_order": "none", "formation_energy_with_spin_orbit_eV_per_atom": -0.78, "band_gap_with_spin_orbit_eV": 0.0, "states_at_fermi_level_with_spin_orbit_per_eV_per_atom": 0.47, "dimensions_of_bonding": 3, "is_polar": false, "nearest_neighbours_Å": {"Au–Al": 2.56, "Y–Au": 3.13}, "neighbours": {"Y1": "4 Au at 3.16 Å, 8 Al at 3.21 Å and 2 Y at 3.75 Å", "Y2": "6 Au (2 at 3.13 and 4 at 3.21 Å), 6 Al (2 at 3.16 and 4 at 3.19 Å) and 2 Y at 3.75 Å", "Au1": "4 Al (2 at 2.58 and 2 at 2.66 Å), 4 Au at 3.00 Å and 2 Y at 3.13 Å", "Au2": "3 Al (1 at 2.56 and 2 at 2.58 Å) and 6 Y (2 at 3.16 and 4 at 3.21 Å)", "Al1": "2 Au at 2.58 Å, 1 Al at 2.61 Å and 6 Y (2 at 3.16 and 4 at 3.21 Å)", "Al2": "5 Au (1 at 2.56, 2 at 2.58 and 2 at 2.66 Å) and 4 Y at 3.19 Å"}, "lowest_mixture_of_other_formulas": [{"formula": "YAuAl", "space_group": "Pnma", "share_of_atoms": 0.545, "formation_energy_eV_per_atom": -0.885, "structure_is_from": "the Materials Project"}, {"formula": "YAu2Al2", "space_group": "P4/nmm", "share_of_atoms": 0.455, "formation_energy_eV_per_atom": -0.786, "structure_is_by_analogy": true}], "energy_above_that_mixture_meV_per_atom": 87}, "notes_on_the_results": {"notes": ["Another structure of this formula, one built by analogy with a form of Ho₃Au₄Al₄, in space group Immm too but with its atoms arranged differently, lies 85 meV per atom below the crystal. That structure has a formation energy of −0.838 eV per atom and 20.0 Å³ per atom, and is listed with 11 atoms in its primitive cell. On its own mesh of k-points, that structure's gap is zero in r²SCAN.", "No lower state came from starting with parallel or opposed spins."]}, "run_times": {"relaxation_and_ground_state": ["The learned potential PET-MAD, first guess at the structure, which DFT may not use (11 atoms): 13 s on 4 vCPUs (AMD EPYC).", "Our DFT code, r²SCAN single point, 8 runs (11 atoms): from 16 s (144 k-points, light settings) to 33 s (392 k-points) on 4 vCPUs (Intel Xeon), summing to 3.1 min.", "Our DFT code, r²SCAN single point, 4 runs (22 atoms, spin-polarised, light settings): from 19 s (100 k-points) to 34 s (72 k-points) on 16 vCPUs, summing to 1.8 min.", "Our DFT code, r²SCAN relaxation (11 atoms, 200 k-points, 6 steps): 14 s on 16 vCPUs (Intel Xeon).", "Our DFT code, r²SCAN single point with band energies (11 atoms, 256 k-points, bands at 174 k-points): 10 s on 16 vCPUs (Intel Xeon).", "Our DFT code, r²SCAN single point with density of states (11 atoms, 128 k-points, 1,024-point k-mesh for the density of states): 12 s on 16 vCPUs (Intel Xeon).", "Our DFT code, r²SCAN+SOC single point with density of states (11 atoms, 128 k-points, 1,024-point k-mesh for the density of states): 24 s on 16 vCPUs (Intel Xeon).", "Together these used 58 vCPU-minutes."]}}